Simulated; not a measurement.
{"formula": "C22H40N2O4", "space_group": "P-1", "property": "Bader charges", "method": {"name": "r²SCAN+rVV10, with Bader's analysis of the density", "program": "our DFT code", "known_error": "In our tests on over 100 crystals, our DFT code's and VASP's mean charges of an element differed by 0.01 e in the median, and by about 0.3 e at most, in perchlorates, where our DFT code's match a calculation with all the electrons."}, "notes": ["Sites are numbered by element in the order of the structure's list, and are given only where an element's atoms differ by 0.05 e or more.", "A Bader charge is not an oxidation state: in a salt it's usually smaller, and in an alloy it also counts how the atoms share the space.", "Our own script averages the atoms' charges, and gives any maximum of the density on a bond between two like atoms of a non-metal or metalloid to those atoms.", "The remaining notes are on the crystal's structure and ground state.", "In a crystal of molecules, the gap in r²SCAN+rVV10 was typically 35 to 45% narrower than by G₀W₀ in our tests."], "structure": {"cell": {"a": 5.402, "b": 6.75, "c": 15.539, "alpha": 92.29, "beta": 82.11, "gamma": 75.71}, "sites": [["C", "2i", 0.0328, 0.5154, 0.1442], ["C", "2i", 0.1698, 0.7561, 0.5581], ["C", "2i", 0.1796, 0.5363, 0.5792], ["C", "2i", 0.2175, 0.1829, 0.2118], ["C", "2i", 0.2278, 0.4018, 0.1968], ["C", "2i", 0.3356, 0.9008, 0.9725], ["C", "2i", 0.3676, 0.4527, 0.6416], ["C", "2i", 0.3744, 0.2318, 0.6604], ["C", "2i", 0.4244, 0.0811, 0.2648], ["C", "2i", 0.4302, 0.8591, 0.2806], ["C", "2i", 0.4666, 0.197, 0.9838], ["H", "2i", -0.0143, 0.5253, 0.6067], ["H", "2i", 0.0261, 0.1818, 0.2454], ["H", "2i", 0.0373, 0.8077, 0.5115], ["H", "2i", 0.084, 0.223, 0.9022], ["H", "2i", 0.1061, 0.862, 0.6165], ["H", "2i", 0.1992, 0.4932, 0.2589], ["H", "2i", 0.1814, 0.2227, 0.6902], ["H", "2i", 0.2048, 0.8196, 0.949], ["H", "2i", 0.2323, 0.4361, 0.5188], ["H", "2i", 0.2401, 0.0942, 0.1494], ["H", "2i", 0.2371, 0.8497, 0.3102], ["H", "2i", 0.3179, 0.55, 0.7028], ["H", "2i", 0.3604, 0.7707, 0.5296], ["H", "2i", 0.3943, 0.1701, 0.3278], ["H", "2i", 0.4199, 0.4082, 0.1652], ["H", "2i", 0.3851, 0.9114, 0.7682], ["H", "2i", 0.4184, 0.1363, 0.5986], ["H", "2i", 0.4365, 0.3561, 0.9691], ["H", "2i", 0.4377, 0.5389, 0.3866], ["H", "2i", 0.4735, 0.7668, 0.2182], ["O", "2i", 0.0538, 0.7044, 0.1328], ["O", "2i", 0.1284, 0.5558, 0.885], ["N", "2i", 0.3036, 0.0976, 0.9566]], "relaxed_in": "r²SCAN+rVV10", "starting_structure": "a measured one from the Crystallography Open Database"}, "values": {"mean_charges_e": {"C": 0.27, "H": 0.04, "O": -1.25, "N": -1.31}, "charges_of_unlike_sites_e": {"C1": 1.65, "C2": -0.02, "C3": 0.04, "C4": 0.04, "C5": -0.01, "C6": 0.54, "C7": 0.03, "C8": 0.03, "C9": 0.03, "C10": 0.03, "C11": 0.56, "H1": -0.02, "H2": 0.0, "H3": 0.0, "H4": 0.63, "H5": 0.0, "H6": 0.04, "H7": -0.01, "H8": 0.15, "H9": -0.01, "H10": 0.0, "H11": -0.02, "H12": 0.0, "H13": 0.0, "H14": -0.01, "H15": 0.06, "H16": -0.01, "H17": -0.02, "H18": 0.12, "H19": -0.02, "H20": 0.01}, "mean_basin_volumes_Å3": {"C": 8.2, "H": 6.5, "O": 17.7, "N": 14.1}}, "ground_state": {"method": "r²SCAN+rVV10", "program": "our DFT code", "energy_above_hull_meV_per_atom": 91, "magnetic_order": "none"}, "notes_on_the_results": {"notes": ["The remaining notes are on the crystal's structure and ground state.", "Its volume ends 9% smaller than in the measured structure from which it began. The calculation leaves out thermal and zero-point expansion."]}, "run_times": {"this_property": ["Our DFT code, r²SCAN+rVV10 single point with Bader charges (68 atoms, 84 k-points): 18 s on 16 vCPUs (AMD EPYC)."]}}